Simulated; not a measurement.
{"formula": "Sr3Al2Si3", "space_group": "Cmcm", "property": "relaxed structure and formation energy", "method": {"name": "r²SCAN", "program": "dft", "known_error": "On alloys and other crystals with few anions or none in our tests, it missed measured formation enthalpies by 0.05 eV per atom and volumes by 1.5% on average. Its competing phases and elements may have used any of our builds. Put on one zero, their energies agreed within 0.13 meV per atom in nine of ten, but about one magnetic run in fifty ended in another state."}, "notes": ["A learned potential took the relaxation's first steps, and DFT finished it. No distortion of lower symmetry was looked for, except any that an order of spins or orbitals brings, so the crystal may be unstable against one.", "The hull is built from a list of measured and predicted phases of these elements, in the same method. Most of those were relaxed by a learned potential and then loosely by DFT, which in a few left the potential's cell as it was.", "The states at the Fermi level are averaged over about 0.1 eV.", "A label such as Sr1 counts that element's sites, in the structure's order.", "The formation energy is relative to fcc Sr (ferromagnetic in r²SCAN, unlike the real metal; the moments lower that metal by about 8 meV per Sr atom), fcc Al and diamond Si.", "Our list of phases has no other structure of this formula, so none was compared."], "structure": {"cell": {"a": 4.391, "b": 11.898, "c": 15.77}, "sites": [["Sr", "4c", 0, 0.03, 0.25], ["Sr", "8f", 0, 0.3379, 0.0997], ["Al", "8f", 0, 0.3741, 0.6178], ["Si", "4c", 0, 0.7458, 0.25], ["Si", "8f", 0, 0.0728, 0.0502]], "relaxed_in": "r²SCAN", "before_relaxation": {"source": "a calculated one from the Alexandria database", "space_group": "Cmcm", "cell": {"a": 4.389, "b": 11.921, "c": 15.764}, "sites": [["Sr", "4c", 0, 0.0289, 0.25], ["Sr", "8f", 0, 0.3386, 0.0993], ["Al", "8f", 0, 0.374, 0.618], ["Si", "4c", 0, 0.7476, 0.25], ["Si", "8f", 0, 0.0744, 0.0493]]}}, "values": {"formation_energy_eV_per_atom": -0.385, "energy_above_hull_meV_per_atom": 102, "cohesive_energy_eV_per_atom": 3.71, "band_gap_eV": 0.0, "states_at_fermi_level_per_eV_per_atom": 0.42, "unenhanced_sommerfeld_coefficient_mJ_per_K2_per_mol_of_atoms": 0.99, "density_g_per_cm3": 3.23, "volume_Å3_per_atom": 25.74, "magnetic_order": "none", "dimensions_of_bonding": 3, "is_polar": false, "nearest_neighbours_Å": {"Si–Si": 2.35, "Al–Si": 2.52, "Sr–Si": 3.19}, "neighbours": {"Sr1": "5 Si (2 at 3.19 and 3 at 3.38 Å), 4 Al at 3.23 Å and 4 Sr at 3.96 Å", "Sr2": "7 Si at 3.25 to 3.64 Å, 4 Al (2 at 3.36, 1 at 3.44 and 1 at 3.46 Å) and 2 Sr at 3.96 Å", "Al": "3 Si (2 at 2.52 and 1 at 2.53 Å) and 6 Sr at 3.23 to 3.46 Å", "Si1": "2 Al at 2.53 Å (111° apart) and 7 Sr (3 at 3.38 and 4 at 3.41 Å)", "Si2": "1 Si at 2.35 Å, 2 Al at 2.52 Å and 6 Sr at 3.19 to 3.64 Å"}, "lowest_mixture_of_other_formulas": [{"formula": "SrAlSi", "space_group": "P-6m2", "share_of_atoms": 0.75, "formation_energy_eV_per_atom": -0.466, "structure_is_from": "the Materials Project"}, {"formula": "SrSi", "space_group": "Cmcm", "share_of_atoms": 0.25, "formation_energy_eV_per_atom": -0.547, "structure_is_from": "the Materials Project"}], "energy_above_that_mixture_meV_per_atom": 102}, "notes_on_the_results": {"notes": ["No lower state came from starting with parallel or opposed spins."]}, "run_times": {"relaxation_and_ground_state": ["The learned potential PET-MAD, first guess at the structure, which DFT may not use (16 atoms): 8 s on 4 vCPUs (AMD EPYC).", "r²SCAN single point, 2 runs (16 atoms): 13 s (96 k-points, light settings) and 20 s (24 k-points, spin-polarised) on 4 vCPUs.", "r²SCAN single point, 8 runs: from 8 s (16 atoms, 288 k-points) to 28 s (32 atoms, 48 k-points, spin-polarised, light settings) on 16 vCPUs, summing to 1.9 min.", "r²SCAN relaxation (16 atoms, 120 k-points, 7 steps): 17 s on 16 vCPUs (AMD EPYC).", "r²SCAN single point with band energies (16 atoms, 120 k-points, bands at 112 k-points): 13 s on 16 vCPUs (AMD EPYC).", "Together these used 42 vCPU-minutes."]}}